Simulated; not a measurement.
{"material": "amorphous SiO₂/largely crystalline HfO₂ with an oxide layer of 75% V and 25% Dy", "family": "dipole layers between amorphous silica and largely crystalline hafnia", "design": {"dopant": "V", "codopant": "Dy", "share": 25}, "added_cations_1e14_per_cm2": {"Dy": 1.81, "V": 5.44}, "method": "Learned potentials made this structure. NEP89 quenched the two films, and PET-MAD relaxed them, and then, with every mass set to 25 u, melted the middle of the stack at 5000 K, held it at 3200 K for 4.5 ps, cooled it to 1400 K in 9 ps and then to 100 K, and relaxed it. r²SCAN in our DFT code at 500 eV (PAW, Γ point, dipole correction) then relaxed it for up to 12 steps, towards 0.12 eV/Å. Atoms tagged 0 stayed where the potentials put them, and those tagged 2 moved as one body. The undoped stacks' and crystalline oxides' values were calculated beforehand in our DFT code, with the same PAW files. A threshold shift is the vacuum step of a blank, which is the same stack with a layer of HfO₂, less this stack's. The learned potential is poor for open 4f shells, so it melted Y in place of Dy, and only the DFT relaxation tells the two apart. There Dy is trivalent, with its 4f electrons held in the core, so their levels are left out of the gap.", "check_against_measurements": "This method missed its check: for six elements, differences between mean shifts were 0.32 V off, where 0.25 was allowed and predicting no change gives 0.44. That supports a large change's direction, and not its size. The other quantities are unchecked. Measured with Dy alone, in other stacks: about −0.25 V from a 1 nm cap, of which an unknown share reached the interface (Van Elshocht et al., Journal of Vacuum Science and Technology B 27, 209, 2009). No measured shift was compared for V.", "limits": "There is no silicon channel, gate metal or fixed charge, and the layer was put at the interface by hand. The potentials have no explicit long-range electrostatics. PET-MAD's energies favour large dipoles more than r²SCAN's do, so it probably exaggerates differences between layers. The slab's free faces can set its gap. The melt's height is fixed by an assumed volume for each oxide, which the added thickness mostly repeats.", "note": "This is one small glass. Its step scatters from glass to glass by 0.6 to 1.2 V, depending on the layer, so only the mean of many is a prediction. A state's shares are as our DFT code divides it among the atoms, and another division would give other shares.", "caution": "Some of these results are doubtful; see the notes after them.", "zero_of_the_shifts": "The blank only adds HfO₂ to HfO₂, which should shift nothing, yet its vacuum step lies 0.26 ± 0.05 V from that of the stack with no layer, for an unknown cause. So the zero of these shifts is unsure by about that much, and those from the blank were mostly more negative than the measured ones. This layer's mean shift is negative from the blank and positive from the stack with no layer, so the calculation doesn't show which way it moves a threshold.", "threshold_shift_of_all_cells_V": {"mean": -0.246, "standard_error": 0.07, "cells": 124, "mean_from_the_stack_with_no_layer": 0.017}, "r2SCAN": {"vacuum_step_hafnia_less_silica_eV": -1.739, "slab_gap_eV": 1.541, "highest_filled_state_shares": {"O": 0.96, "Si": 0.03, "Hf": 0.0, "V": 0.0, "Dy": 0.01}, "lowest_empty_state_shares": {"O": 0.23, "Si": 0.0, "Hf": 0.02, "V": 0.74, "Dy": 0.0}, "threshold_shift_V": 0.472, "largest_force_left_eV_per_angstrom": 0.108, "dopants": {"Dy": {"effective_coordination_number": 6.32, "oxygen_bond_angstrom": 2.301, "share_of_its_oxygens_on_Si": 0.43, "share_of_its_oxygens_on_Hf": 0.5}, "V": {"effective_coordination_number": 3.84, "oxygen_bond_angstrom": 1.721, "share_of_its_oxygens_on_Si": 0.33, "share_of_its_oxygens_on_Hf": 0.38}}, "Si_O_Si_bridges": 39, "oxygens_on_one_Si": 18, "O_O_bonds": 0}, "structure_from_the_learned_potentials": {"cell_angstrom": [10.5, 10.5, 30.0], "elements": "O O Si O O O O O O Si Si O Si Si Si O O O Si O O O Si O O O Si Si O O Si O O O Si O Si O O Si O O O O O Si O Si O Si Si O O Si Si Si O O O O O Si O O O O Si Si O O O O Hf O O Hf Hf O O Hf O O O Hf O O O O O O O O O Hf O O O Hf Hf O O Hf O Hf O O Hf O Hf O Hf O O O Hf O Hf Hf O O O O O Hf Hf O Hf Hf Hf Hf O O O O O O Hf O O O O Hf O O O O O V V V O O O O O V Dy O O O O O O V O Dy V O O O", "tags": "01111011100000101111101111100001011011100010001001100011011011101101010121122121111122211211222211222111122221212111122222112112111111221122222211111111111111111111111111", "positions_angstrom": [[4.499, 5.243, 8.146], [2.144, 2.646, 9.682], [4.721, 5.398, 14.08], [2.998, 9.647, 12.324], [0.845, 9.509, 10.736], [5.368, 9.921, 7.976], [5.703, 5.86, 12.86], [9.109, 0.387, 10.474], [10.386, 5.935, 10.453], [0.792, 3.009, 8.796], [7.914, 2.068, 6.522], [8.447, 5.785, 8.655], [2.76, 0.124, 5.782], [0.438, 2.083, 6.011], [8.987, 6.536, 10.021], [2.792, 8.955, 5.368], [2.078, 6.315, 16.626], [9.128, 8.196, 9.852], [9.222, 4.349, 15.724], [5.458, 6.556, 10.352], [1.724, 10.129, 14.667], [0.823, 3.657, 5.627], [2.45, 9.102, 10.857], [5.989, 1.129, 9.948], [7.879, 6.251, 11.213], [7.582, 2.529, 11.223], [1.154, 5.132, 17.255], [3.788, 9.513, 8.169], [1.086, 4.467, 8.077], [6.609, 2.054, 5.517], [2.963, 7.455, 6.199], [3.5, 4.758, 10.487], [4.731, 3.863, 5.892], [4.592, 2.112, 16.594], [4.88, 5.19, 9.703], [4.02, 1.155, 5.363], [3.018, 3.211, 10.946], [1.468, 7.844, 13.312], [6.599, 8.26, 12.237], [8.201, 5.135, 7.198], [9.337, 1.757, 5.769], [6.716, 5.608, 6.629], [4.843, 3.776, 14.189], [8.079, 3.522, 7.226], [2.84, 0.066, 7.401], [6.01, 0.874, 8.391], [3.382, 9.789, 9.718], [5.057, 2.26, 6.049], [9.622, 5.495, 6.428], [9.116, 1.978, 10.868], [6.01, 2.567, 10.694], [3.342, 8.028, 7.676], [1.396, 0.926, 5.321], [5.08, 5.308, 6.616], [2.521, 9.044, 13.748], [6.408, 6.73, 11.678], [7.493, 1.018, 7.712], [9.225, 3.701, 14.268], [4.66, 0.934, 14.373], [1.676, 6.366, 6.216], [5.957, 3.981, 9.896], [7.784, 8.962, 13.096], [9.93, 2.835, 9.705], [4.261, 6.503, 5.818], [2.644, 7.542, 10.709], [8.318, 5.736, 15.844], [0.707, 5.04, 6.565], [9.73, 9.397, 10.8], [0.707, 1.94, 7.593], [9.601, 2.235, 20.815], [5.08, 1.998, 7.662], [1.922, 3.58, 12.064], [9.078, 4.737, 23.14], [3.883, 10.453, 18.998], [0.654, 7.95, 19.894], [3.827, 2.15, 24.245], [7.327, 2.151, 24.247], [2.344, 8.873, 17.21], [5.576, 6.1, 24.62], [0.607, 9.93, 16.299], [8.435, 8.076, 17.373], [2.033, 3.797, 17.085], [3.303, 2.527, 19.059], [4.01, 7.036, 16.77], [0.323, 8.874, 22.864], [9.08, 3.295, 24.669], [3.826, 8.873, 22.861], [10.438, 7.884, 15.662], [5.502, 4.906, 21.052], [3.831, 6.151, 22.662], [0.191, 5.127, 15.924], [9.205, 3.384, 16.981], [7.321, 8.872, 22.862], [9.071, 9.986, 23.147], [7.325, 6.153, 22.662], [9.072, 0.851, 24.619], [9.06, 10.112, 20.993], [9.143, 8.938, 19.364], [5.574, 9.99, 23.15], [7.331, 3.623, 22.853], [2.076, 3.293, 24.663], [0.242, 6.116, 20.521], [5.738, 2.148, 20.55], [2.048, 9.223, 19.174], [8.798, 7.179, 20.187], [0.327, 6.154, 22.66], [5.579, 4.739, 23.138], [5.575, 0.854, 24.626], [0.324, 7.396, 24.25], [0.131, 9.863, 18.307], [3.825, 7.397, 24.25], [1.967, 2.527, 21.234], [9.071, 8.541, 24.674], [3.461, 8.055, 20.018], [1.414, 6.382, 14.61], [5.115, 6.044, 15.505], [4.035, 1.319, 20.578], [0.325, 2.15, 24.244], [2.074, 6.098, 24.616], [3.829, 3.622, 22.852], [2.075, 0.851, 24.617], [0.323, 0.902, 22.66], [0.492, 5.244, 13.331], [7.328, 0.882, 20.496], [7.321, 7.397, 24.251], [7.934, 8.128, 14.525], [9.031, 3.387, 18.978], [2.074, 9.985, 23.145], [5.357, 8.958, 19.374], [3.98, 6.08, 20.358], [0.322, 5.222, 18.621], [1.804, 0.04, 20.776], [9.189, 4.808, 20.984], [5.066, 8.568, 17.416], [3.833, 0.902, 22.662], [2.075, 8.54, 24.672], [7.292, 5.792, 20.472], [7.592, 4.693, 18.915], [7.322, 0.903, 22.663], [0.327, 3.623, 22.85], [5.572, 8.544, 24.679], [2.079, 4.737, 23.138], [9.075, 6.1, 24.618], [5.578, 3.297, 24.665], [10.006, 2.182, 12.218], [1.105, 2.62, 14.423], [4.018, 5.919, 18.394], [0.684, 1.569, 20.9], [5.23, 2.311, 15.082], [0.288, 3.353, 13.299], [2.012, 0.932, 16.971], [5.489, 10.195, 21.046], [5.899, 7.213, 20.099], [3.142, 5.733, 13.812], [4.464, 2.528, 11.362], [7.662, 0.572, 15.273], [1.685, 5.903, 11.497], [7.24, 9.728, 19.206], [7.44, 10.461, 13.617], [7.96, 1.808, 18.91], [3.586, 8.436, 14.854], [9.308, 0.227, 15.797], [6.564, 10.34, 16.211], [8.756, 7.435, 15.888], [7.045, 2.206, 15.198], [4.037, 10.307, 16.311], [2.061, 2.329, 17.981], [0.662, 2.193, 18.953], [9.191, 9.012, 12.312], [2.101, 5.368, 20.894]]}, "structure_after_r2SCAN": {"cell_angstrom": [10.5, 10.5, 30.0], "elements": "O O Si O O O O O O Si Si O Si Si Si O O O Si O O O Si O O O Si Si O O Si O O O Si O Si O O Si O O O O O Si O Si O Si Si O O Si Si Si O O O O O Si O O O O Si Si O O O O Hf O O Hf Hf O O Hf O O O Hf O O O O O O O O O Hf O O O Hf Hf O O Hf O Hf O O Hf O Hf O Hf O O O Hf O Hf Hf O O O O O Hf Hf O Hf Hf Hf Hf O O O O O O Hf O O O O Hf O O O O O V V V O O O O O V Dy O O O O O O V O Dy V O O O", "tags": "01111011100000101111101111100001011011100010001001100011011011101101010121122121111122211211222211222111122221212111122222112112111111221122222211111111111111111111111111", "positions_angstrom": [[4.499, 5.243, 8.146], [2.163, 2.642, 9.658], [4.784, 5.359, 14.038], [3.046, 9.644, 12.301], [0.886, 9.468, 10.724], [5.368, 9.921, 7.976], [5.776, 5.82, 12.834], [9.145, 0.353, 10.468], [10.435, 5.924, 10.411], [0.792, 3.009, 8.796], [7.914, 2.068, 6.522], [8.447, 5.785, 8.655], [2.76, 0.124, 5.782], [0.438, 2.083, 6.011], [9.029, 6.522, 9.996], [2.792, 8.955, 5.368], [2.155, 6.277, 16.56], [9.168, 8.176, 9.821], [9.3, 4.305, 15.679], [5.505, 6.522, 10.333], [1.855, 10.095, 14.673], [0.823, 3.657, 5.627], [2.493, 9.083, 10.847], [6.006, 1.117, 9.948], [7.942, 6.219, 11.204], [7.617, 2.489, 11.23], [1.239, 5.097, 17.194], [3.788, 9.513, 8.169], [1.086, 4.467, 8.077], [6.609, 2.054, 5.517], [2.963, 7.455, 6.199], [3.534, 4.726, 10.483], [4.731, 3.863, 5.892], [4.663, 2.053, 16.532], [4.912, 5.161, 9.689], [4.02, 1.155, 5.363], [3.051, 3.178, 10.922], [1.543, 7.825, 13.295], [6.649, 8.223, 12.201], [8.201, 5.135, 7.198], [9.337, 1.757, 5.769], [6.716, 5.608, 6.629], [4.91, 3.733, 14.139], [8.079, 3.522, 7.226], [2.84, 0.066, 7.401], [6.01, 0.874, 8.391], [3.392, 9.801, 9.712], [5.057, 2.26, 6.049], [9.622, 5.495, 6.428], [9.146, 1.941, 10.868], [6.045, 2.544, 10.7], [3.342, 8.028, 7.676], [1.396, 0.926, 5.321], [5.08, 5.308, 6.616], [2.616, 9.012, 13.719], [6.466, 6.691, 11.645], [7.493, 1.018, 7.712], [9.302, 3.659, 14.227], [4.738, 0.896, 14.304], [1.676, 6.366, 6.216], [5.986, 3.949, 9.886], [7.842, 8.911, 13.053], [9.944, 2.822, 9.718], [4.261, 6.503, 5.818], [2.727, 7.527, 10.708], [8.395, 5.696, 15.795], [0.707, 5.04, 6.565], [9.773, 9.365, 10.774], [0.707, 1.94, 7.593], [9.689, 2.235, 20.794], [5.08, 1.998, 7.662], [1.95, 3.535, 12.038], [9.172, 4.742, 23.087], [3.966, 10.43, 18.928], [0.746, 7.936, 19.848], [3.921, 2.156, 24.193], [7.421, 2.157, 24.195], [2.432, 8.808, 17.159], [5.67, 6.105, 24.568], [0.674, 9.869, 16.25], [8.512, 8.03, 17.337], [2.108, 3.754, 17.019], [3.4, 2.493, 19.007], [4.078, 7.02, 16.715], [0.417, 8.879, 22.811], [9.173, 3.3, 24.617], [3.92, 8.878, 22.808], [10.507, 7.834, 15.624], [5.595, 4.906, 21.003], [3.924, 6.157, 22.609], [0.265, 5.086, 15.879], [9.302, 3.357, 16.951], [7.415, 8.877, 22.81], [9.165, 9.991, 23.094], [7.418, 6.158, 22.609], [9.166, 0.857, 24.567], [9.17, 10.111, 20.931], [9.226, 8.918, 19.314], [5.668, 9.995, 23.097], [7.425, 3.628, 22.801], [2.17, 3.298, 24.611], [0.334, 6.105, 20.468], [5.816, 2.122, 20.515], [2.14, 9.209, 19.122], [8.894, 7.172, 20.157], [0.421, 6.159, 22.608], [5.673, 4.745, 23.086], [5.669, 0.86, 24.574], [0.417, 7.402, 24.197], [0.216, 9.83, 18.247], [3.919, 7.403, 24.197], [2.027, 2.527, 21.173], [9.165, 8.546, 24.622], [3.549, 8.048, 19.98], [1.472, 6.341, 14.555], [5.181, 5.998, 15.467], [4.124, 1.287, 20.522], [0.419, 2.155, 24.191], [2.168, 6.103, 24.564], [3.923, 3.627, 22.799], [2.169, 0.856, 24.564], [0.417, 0.908, 22.608], [0.555, 5.201, 13.289], [7.412, 0.864, 20.438], [7.415, 7.402, 24.198], [8.001, 8.088, 14.485], [9.108, 3.388, 18.939], [2.168, 9.99, 23.092], [5.444, 8.939, 19.31], [4.069, 6.073, 20.296], [0.425, 5.202, 18.572], [1.898, 0.03, 20.739], [9.277, 4.793, 20.925], [5.138, 8.549, 17.358], [3.926, 0.908, 22.61], [2.168, 8.546, 24.62], [7.38, 5.784, 20.415], [7.675, 4.69, 18.854], [7.416, 0.908, 22.611], [0.421, 3.628, 22.797], [5.666, 8.549, 24.626], [2.172, 4.742, 23.086], [9.169, 6.105, 24.566], [5.671, 3.302, 24.612], [10.052, 2.117, 12.218], [1.187, 2.573, 14.388], [4.071, 5.9, 18.342], [0.758, 1.554, 20.836], [5.306, 2.265, 15.023], [0.371, 3.3, 13.256], [2.102, 0.866, 16.964], [5.571, 10.171, 20.989], [5.986, 7.192, 20.021], [3.212, 5.698, 13.762], [4.496, 2.514, 11.365], [7.736, 0.526, 15.193], [1.733, 5.88, 11.447], [7.331, 9.714, 19.163], [7.496, 10.424, 13.538], [8.027, 1.818, 18.872], [3.702, 8.402, 14.799], [9.38, 0.17, 15.71], [6.647, 10.285, 16.132], [8.826, 7.394, 15.847], [7.124, 2.163, 15.162], [4.099, 10.279, 16.257], [2.162, 2.293, 17.925], [0.767, 2.154, 18.908], [9.258, 8.944, 12.287], [2.193, 5.367, 20.854]]}, "notes_on_the_results": {"known_limit": "Where our DFT code holds a lanthanide's 4f shell in the core, it uses pslibrary's PAW files with an added f projector. That projector was set by agreement with VASP, so a repeat in VASP isn't wholly independent. "}, "run_times": ["melt and quench of 2 cells with the learned potential PET-MAD, 64 runs (170 atoms): 2,067 to 5,485 s each on 4 vCPUs (AMD EPYC, Intel Xeon).", "r²SCAN relaxation in our DFT code, 127 runs (170 atoms): 118 to 1,572 s each on 16 vCPUs (AMD EPYC, Intel Xeon).", "HSE06 single point in our DFT code, 4 runs (170 atoms): 917 to 1,765 s each on 16 vCPUs (AMD EPYC, Intel Xeon)."]}